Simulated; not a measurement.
{"formula": "BaSrMgTeO6", "space_group": "F-43m", "property": "electronic permittivity and Born charges", "method": {"name": "HSE06 perturbation theory, with the ions held, on the structure from r²SCAN", "program": "dft", "known_error": "In our tests of HSE06 on 19 crystals without moments, the electronic permittivity was typically 2% from the measured one, and at worst 35% too low."}, "notes": ["The indices and the reflectance, at normal incidence, hold well below the gap and above the vibrations, and the polarisability is by Clausius and Mossotti's relation.", "Tensors have x along a and y in the plane of a and b, and a Born tensor is that of the atom at its site's listed position, with a row for each direction of the field.", "The structure's stability wasn't tested in HSE06.", "The values leave out spin–orbit coupling.", "The remaining notes are on the crystal's structure and ground state.", "The gap in r²SCAN is typically 20 to 30% too narrow, by our tests."], "structure": {"cell": {"a": 8.035}, "sites": [["Ba", "4a", 0, 0, 0], ["Sr", "4b", 0.5, 0.5, 0.5], ["Mg", "4c", 0.25, 0.25, 0.25], ["Te", "4d", 0.75, 0.75, 0.75], ["O", "24g", 0.5102, 0.25, 0.25]], "relaxed_in": "r²SCAN", "starting_structure": "a calculated one from the Materials Project"}, "values": {"electronic_permittivity": 3.5, "refractive_index": 1.87, "principal_refractive_indices": [1.87, 1.87, 1.87], "birefringence": 0.0, "reflectance_below_the_gap": 0.092, "electronic_polarisability_Å3_per_formula_unit": 14.1, "electronic_permittivity_tensor": [[3.5, 0, 0], [0, 3.5, 0], [0, 0, 3.5]], "born_charges_e": [{"site": "Ba", "mean": 2.73}, {"site": "Sr", "mean": 2.58}, {"site": "Mg", "mean": 2.56}, {"site": "Te", "mean": 4.64}, {"site": "O", "mean": -2.09, "tensor": [[-2.66, 0, 0], [0, -1.8, 0.12], [0, 0.12, -1.8]]}]}, "ground_state": {"method": "r²SCAN", "program": "dft", "energy_above_hull_meV_per_atom": 11, "magnetic_order": "none"}, "run_times": {"this_property": ["HSE06 single point (10 atoms, 3×3×3 k-mesh): 10 s on 16 vCPUs (AMD EPYC).", "HSE06 DFPT permittivity and Born charges with their ground state (10 atoms, 3×3×3 k-mesh, further k-points of its own for the field's response): 22 s on 16 vCPUs (AMD EPYC).", "Together these used 8.5 vCPU-minutes."]}}